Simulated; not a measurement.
{"series": "Ions by the loss of OMe from MO2(OMe), in the gas", "what_changes": "the central atom, M", "about": "These values are gathered from the members' own records, and the series may have further members that aren't given here. A pair of members is compared in the methods that have both. The methods disagree on it if two put it in opposite orders, each by more than any stated margin, and it's otherwise too close to tell if one is within that margin. Signs are counted likewise. A percentage is null where the mean size is within the margin. Agreement between methods doesn't show that they're right.", "quantities": [{"quantity": "the threshold at 0 K of dissociative attachment, with the electron on what is lost, in eV", "methods_and_checks": ["A threshold is the least energy that an electron has to bring for the parts at rest, with no barrier or resonance calculated, and a negative one means that the step gives out energy. Single points in PySCF, in a triple-zeta basis with diffuse functions (quadruple zeta for CCSD(T)), on ωB97X-D3(BJ) structures, with a shared spin–orbit shift and, unless the value is vertical, zero-point energy. A member may never have been made. Each ion has the lowest form that any start reached. Other isomers weren't searched for, and may lie lower. Thresholds of attachment aren't checked against measurements."], "members": [{"member": "e⁻ + MoO2(OMe) → MoO2 + OCH3⁻", "ωB97M-V": 2.91, "PBE0-D3(BJ)": 2.91, "r²SCAN-D4": 2.96, "B2GP-PLYP-D3(BJ)": 3.04, "CCSD(T)": 3.01}, {"member": "e⁻ + WO2(OMe) → WO2 + OCH3⁻", "note": "In ωB97M-V, WO2 is a mixture of spins (⟨S²⟩ is 0.44, against 0.00 for a pure singlet), and no energy is corrected for that.", "ωB97M-V": 3.39, "PBE0-D3(BJ)": 3.43, "r²SCAN-D4": 3.44, "B2GP-PLYP-D3(BJ)": 3.48, "CCSD(T)": 3.3}, {"member": "e⁻ + ReO2(OMe) → ReO2 + OCH3⁻", "ωB97M-V": 3.35, "PBE0-D3(BJ)": 3.24, "r²SCAN-D4": 3.32, "B2GP-PLYP-D3(BJ)": 3.55, "CCSD(T)": 3.34}], "agreement": {"margin": 0.05, "all methods": {"on_each_member's_sign": {"agree": 3, "disagree": 0}, "on_each_pair's_order": {"agree": 2, "disagree": 1}}, "PBE0-D3(BJ) against ωB97M-V": {"on_each_member's_sign": {"agree": 3, "disagree": 0}, "on_each_pair's_order": {"agree": 2, "disagree": 0, "too_close_to_tell": 1}, "mean_difference": -0.0233, "mean_absolute_difference_as_percent_of_the_mean_size": 1.6, "mean_absolute_difference_in_changes_between_members_as_percent_of_their_mean_size": 31.2}, "r²SCAN-D4 against ωB97M-V": {"on_each_member's_sign": {"agree": 3, "disagree": 0}, "on_each_pair's_order": {"agree": 2, "disagree": 0, "too_close_to_tell": 1}, "mean_difference": 0.0233, "mean_absolute_difference_as_percent_of_the_mean_size": 1.3, "mean_absolute_difference_in_changes_between_members_as_percent_of_their_mean_size": 16.7}, "B2GP-PLYP-D3(BJ) against ωB97M-V": {"on_each_member's_sign": {"agree": 3, "disagree": 0}, "on_each_pair's_order": {"agree": 2, "disagree": 0, "too_close_to_tell": 1}, "mean_difference": 0.14, "mean_absolute_difference_as_percent_of_the_mean_size": 4.4, "mean_absolute_difference_in_changes_between_members_as_percent_of_their_mean_size": 22.9}, "CCSD(T) against ωB97M-V": {"on_each_member's_sign": {"agree": 3, "disagree": 0}, "on_each_pair's_order": {"agree": 2, "disagree": 0, "too_close_to_tell": 1}, "mean_difference": 0.0, "mean_absolute_difference_as_percent_of_the_mean_size": 2.1, "mean_absolute_difference_in_changes_between_members_as_percent_of_their_mean_size": 39.6}}}, {"quantity": "the threshold at 0 K of dissociative ionisation, in eV", "methods_and_checks": ["A threshold is the least energy that an electron has to bring for the parts at rest, with no barrier or resonance calculated, and a negative one means that the step gives out energy. Single points in PySCF, in a triple-zeta basis with diffuse functions (quadruple zeta for CCSD(T)), on ωB97X-D3(BJ) structures, with a shared spin–orbit shift and, unless the value is vertical, zero-point energy. A member may never have been made. Each ion has the lowest form that any start reached. Other isomers weren't searched for, and may lie lower. The check that follows covers only the members that are marked as within it. On 16 measured thresholds of dissociative ionisation (of halomethanes, three hydrides and three carbonyls), ωB97M-V is off by a mean of 0.25 eV (2.1%), which passes the limit of 3% that was set beforehand, as do its trends."], "members": [{"member": "e⁻ + MoO2(OMe) → MoO2⁺ + OCH3 + 2 e⁻", "note": "In the reference determinant of B2GP-PLYP-D3(BJ), MoO2⁺ is a mixture of spins (⟨S²⟩ is 0.91, against 0.75 for a pure doublet), which makes B2GP-PLYP-D3(BJ) less sure.", "ωB97M-V": 13.0, "PBE0-D3(BJ)": 12.97, "r²SCAN-D4": 12.99, "B2GP-PLYP-D3(BJ)": 13.15, "CCSD(T)": 13.01}, {"member": "e⁻ + WO2(OMe) → WO2⁺ + OCH3 + 2 e⁻", "ωB97M-V": 13.68, "PBE0-D3(BJ)": 13.52, "r²SCAN-D4": 13.53, "B2GP-PLYP-D3(BJ)": 13.56, "CCSD(T)": 13.53}, {"member": "e⁻ + ReO2(OMe) → ReO2⁺ + OCH3 + 2 e⁻", "note": "The singlet of ReO2⁺ lies too close to its triplet to be sure of its spin.", "ωB97M-V": 14.16, "PBE0-D3(BJ)": 13.92, "r²SCAN-D4": 13.88, "B2GP-PLYP-D3(BJ)": 14.01, "CCSD(T)": 14.07}], "agreement": {"margin": 0.05, "all methods": {"on_each_member's_sign": {"agree": 3, "disagree": 0}, "on_each_pair's_order": {"agree": 3, "disagree": 0}}, "PBE0-D3(BJ) against ωB97M-V": {"on_each_member's_sign": {"agree": 3, "disagree": 0}, "on_each_pair's_order": {"agree": 3, "disagree": 0}, "mean_difference": -0.143, "mean_absolute_difference_as_percent_of_the_mean_size": 1.1, "mean_absolute_difference_in_changes_between_members_as_percent_of_their_mean_size": 18.1}, "r²SCAN-D4 against ωB97M-V": {"on_each_member's_sign": {"agree": 3, "disagree": 0}, "on_each_pair's_order": {"agree": 3, "disagree": 0}, "mean_difference": -0.147, "mean_absolute_difference_as_percent_of_the_mean_size": 1.1, "mean_absolute_difference_in_changes_between_members_as_percent_of_their_mean_size": 23.3}, "B2GP-PLYP-D3(BJ) against ωB97M-V": {"on_each_member's_sign": {"agree": 3, "disagree": 0}, "on_each_pair's_order": {"agree": 3, "disagree": 0}, "mean_difference": -0.04, "mean_absolute_difference_as_percent_of_the_mean_size": 1.0, "mean_absolute_difference_in_changes_between_members_as_percent_of_their_mean_size": 25.9}, "CCSD(T) against ωB97M-V": {"on_each_member's_sign": {"agree": 3, "disagree": 0}, "on_each_pair's_order": {"agree": 3, "disagree": 0}, "mean_difference": -0.0767, "mean_absolute_difference_as_percent_of_the_mean_size": 0.6, "mean_absolute_difference_in_changes_between_members_as_percent_of_their_mean_size": 13.8}}}, {"quantity": "the threshold at 0 K of dissociative attachment, with the electron on what remains, in eV", "methods_and_checks": ["A threshold is the least energy that an electron has to bring for the parts at rest, with no barrier or resonance calculated, and a negative one means that the step gives out energy. Single points in PySCF, in a triple-zeta basis with diffuse functions (quadruple zeta for CCSD(T)), on ωB97X-D3(BJ) structures, with a shared spin–orbit shift and, unless the value is vertical, zero-point energy. A member may never have been made. Each ion has the lowest form that any start reached. Other isomers weren't searched for, and may lie lower. Thresholds of attachment aren't checked against measurements."], "members": [{"member": "e⁻ + MoO2(OMe) → MoO2⁻ + OCH3", "ωB97M-V": 2.28, "PBE0-D3(BJ)": 2.23, "r²SCAN-D4": 2.38, "B2GP-PLYP-D3(BJ)": 2.67, "CCSD(T)": 2.48}, {"member": "e⁻ + WO2(OMe) → WO2⁻ + OCH3", "note": "In the reference determinant of CCSD(T), WO2⁻ is a mixture of spins (⟨S²⟩ is 1.09, against 0.75 for a pure doublet), which makes CCSD(T) and B2GP-PLYP-D3(BJ) less sure.", "ωB97M-V": 2.67, "PBE0-D3(BJ)": 2.71, "r²SCAN-D4": 2.73, "B2GP-PLYP-D3(BJ)": 3.02, "CCSD(T)": 2.78}, {"member": "e⁻ + ReO2(OMe) → ReO2⁻ + OCH3", "ωB97M-V": 2.21, "PBE0-D3(BJ)": 2.26, "r²SCAN-D4": 2.43, "B2GP-PLYP-D3(BJ)": 2.6, "CCSD(T)": 2.42}], "agreement": {"margin": 0.05, "all methods": {"on_each_member's_sign": {"agree": 3, "disagree": 0}, "on_each_pair's_order": {"agree": 2, "disagree": 0, "too_close_to_tell": 1}}, "PBE0-D3(BJ) against ωB97M-V": {"on_each_member's_sign": {"agree": 3, "disagree": 0}, "on_each_pair's_order": {"agree": 2, "disagree": 0, "too_close_to_tell": 1}, "mean_difference": 0.0133, "mean_absolute_difference_as_percent_of_the_mean_size": 2.0, "mean_absolute_difference_in_changes_between_members_as_percent_of_their_mean_size": 21.7}, "r²SCAN-D4 against ωB97M-V": {"on_each_member's_sign": {"agree": 3, "disagree": 0}, "on_each_pair's_order": {"agree": 2, "disagree": 0, "too_close_to_tell": 1}, "mean_difference": 0.127, "mean_absolute_difference_as_percent_of_the_mean_size": 5.3, "mean_absolute_difference_in_changes_between_members_as_percent_of_their_mean_size": 34.8}, "B2GP-PLYP-D3(BJ) against ωB97M-V": {"on_each_member's_sign": {"agree": 3, "disagree": 0}, "on_each_pair's_order": {"agree": 3, "disagree": 0}, "mean_difference": 0.377, "mean_absolute_difference_as_percent_of_the_mean_size": 15.8, "mean_absolute_difference_in_changes_between_members_as_percent_of_their_mean_size": 8.7}, "CCSD(T) against ωB97M-V": {"on_each_member's_sign": {"agree": 3, "disagree": 0}, "on_each_pair's_order": {"agree": 3, "disagree": 0}, "mean_difference": 0.173, "mean_absolute_difference_as_percent_of_the_mean_size": 7.3, "mean_absolute_difference_in_changes_between_members_as_percent_of_their_mean_size": 21.7}}}]}